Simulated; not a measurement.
{"formula": "YMgPdAu", "space_group": "F-43m", "property": "optical response and colour of a metal", "method": {"name": "r²SCAN", "program": "dft", "known_error": "In our tests on 21 metals, its reflectance near 633 nm missed the measured one by 4 percentage points in the median, but by 19 to 28 in copper, TiN and AuAl₂, and in an earlier test by 38 in VN."}, "notes": ["The spectrum is that of independent particles, without local fields or spin–orbit coupling. The free electrons' damping isn't calculated, but taken as 0.1 eV. The transitions between bands are smeared by 0.1 eV, and their lifetimes, which would smooth peaks and dips, are left out.", "A reflectance is a flat surface's at normal incidence, and the colour is that of its mirror reflection in daylight. They and ε are means over polarisations. The film is free-standing and has that mean ε, and the sunlight is AM1.5G. The sphere is far smaller than the wavelength, and a value for a range is a mean over photon energy. The dip is the lowest clear local minimum from 390 to 750 nm, and its place is only rough.", "r²SCAN puts the filled d bands of Au too high, so any transitions from them begin too low, in a true metal by some tenths of an eV.", "The lowest plasmon is taken as the first energy at which ε₁ rises through zero with an ε₂ under 2, or under 5 if that zero is sharp. The strongest peak of energy loss can lie far higher. Over 8 eV ε₁ often grazes zero, so the plasmon can be many eV wide, and another zero could have counted. Its energy hasn't been tested against measurement."], "structure": {"cell": {"a": 6.81}, "sites": [["Y", "4a", 0, 0, 0], ["Mg", "4b", 0.5, 0.5, 0.5], ["Pd", "4c", 0.25, 0.25, 0.25], ["Au", "4d", 0.75, 0.75, 0.75]], "relaxed_in": "r²SCAN", "starting_structure": "a calculated one from the Alexandria database"}, "values": {"unscreened_plasma_energy_of_free_electrons_eV": 6.48, "lowest_plasmon_eV": 11.51, "interband_onset_eV": null, "reflectance_percent": {"450 nm": 33, "550 nm": 62, "633 nm": 81, "650 nm": 82}, "permittivity_at_633_nm": {"ε1": -9.8, "ε2": 3.9}, "dip_in_reflectance": {"wavelength_nm": 420, "reflectance_percent": 27}, "interband_ε2": {"0.5 eV": 71, "0.75 eV": 49, "1 eV": 16, "1.25 eV": 8.2, "1.5 eV": 5.5, "2 eV": 3.3, "3 eV": 5.4, "5 eV": 5.7}, "plasmonic_quality_−ε1/ε2_at_633_nm": 2.5, "colour_CIELAB": {"L*": 84, "a*": 6, "b*": 31, "C*": 32}, "sunlight_absorbed_by_an_opaque_piece_percent": 25, "daylight_through_a_10_nm_film_percent": 61, "absorption_of_a_small_sphere_in_water_um2_per_um3": {"400 to 700 nm": 39, "700 to 1350 nm": 2.2}, "mean_interband_ε2_from_800_to_2500_nm": 27}, "ground_state": {"method": "r²SCAN", "program": "dft", "energy_above_hull_meV_per_atom": 46, "magnetic_order": "none"}, "notes_on_the_results": {"notes": ["The mean ε₁ first rises through zero at 2.82 eV, but with an ε₂ of 4.4 that is too damped to count as a plasmon. With such a loss a zero counts only if its width is under a fifth of its energy, and this one's width is 0.89 eV. The lowest zero that is sharp, or has little loss, is the plasmon at 11.51 eV.", "Up to 8 eV, the mean ε₂ of the transitions between bands has local peaks of 7.4 at 3.4 eV and 6.8 at 5.7 eV. It is already over 1 at 0.3 eV, the lowest energy that is looked at, so no onset is given. A clear window, in which it stays under 1 just above the plasmon, is looked for only where the plasmon lies under 5 eV.", "Between 0.5 and 5 eV, a small sphere of it in water absorbs with its most prominent peak at 2.28 eV, where its cross-section for each volume is 62 μm² per μm³ and ε is −4.2 + 3.8i. The sphere's plasmon needs ε₁ near −3.5 and a small ε₂."]}, "run_times": {"this_property": ["r²SCAN single point with independent-particle optics (4 atoms, 9×9×9 k-mesh, 64 bands, k·p interpolation between the k-points): 21 s on 4 vCPUs (AMD EPYC)."]}}